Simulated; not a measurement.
{"formula": "BiRuSbO6", "space_group": "P-31c", "property": "surface energy and band edges", "of": {"face": "(1 0 -1 2)", "termination": "2 O, with 2 O at 0.24 Å and RuSb at 0.62 Å beneath it as cut"}, "method": {"name": "r²SCAN on a slab, with HSE06 for the band edges that are marked so", "program": "dft", "known_error": "Magnets with a gap are untested, and on ten faces of other crystals ionisation energies were on average 0.8 eV too low in r²SCAN and 0.4 eV off in HSE06, and up to 1.7 and 1.1 too low."}, "notes": ["The slab was started in the crystal's magnetic order, and no other was tried at the face.", "The band edges are the crystal's own, and leave out the face's states in the gap.", "The moments are sizes, for each element's outermost atoms, however deep those lie. Each is within a sphere whose radius is about 0.4 of its atom's shortest bond, so a change in that bond at the face changes the value by that alone.", "The cut breaks 5.6 Bi–O (2.39 Å), 2.8 Ru–O (2.00 Å) and 2.8 Sb–O (2.00 Å) bonds per nm², for the two new faces together.", "The slab's atoms weren't shaken in DFT, so any distortion that orders the orbitals at the face may have been missed. In our tests with a U on six faces whose ions have a choice of orbitals, shaking lowered two surface energies, by 12 and 23%.", "The slab is bare and stoichiometric. A learned potential (PET-OMat) chose its cut and starting positions, from which r²SCAN relaxed it, with its middle held. A reconstruction may have been missed.", "The remaining notes are on the crystal's structure and ground state.", "The ground state's two gaps alone don't show whether spin–orbit coupling has inverted the bands.", "With spin–orbit coupling a gap in r²SCAN is usually too narrow, unless the bands are inverted, so it needn't be nearer the real one than the gap without.", "The magnetic orders were compared without spin–orbit coupling, which is strong on Ru, and can change which is lowest.", "r²SCAN can choose the wrong magnetic order, or give one to a crystal that really has none."], "caution": "Some of these results are doubtful; see the notes after them.", "structure": {"cell": {"a": 5.279, "c": 9.874}, "sites": [["Bi", "2b", 0, 0, 0], ["Ru", "2c", "1/3", "2/3", 0.25], ["Sb", "2d", "2/3", "1/3", 0.25], ["O", "12i", 0.0002, 0.3682, 0.1401]], "relaxed_in": "r²SCAN", "starting_structure": "a calculated one from the Alexandria database", "slab": {"atoms": 108, "thickness_A": 20.1, "surface_cell": {"a": 5.28, "b": 13.46, "gamma": 90.0}}}, "values": {"surface_energy_J_per_m2": 0.78, "ionisation_energy_eV": 5.3, "electron_affinity_eV": 5.05, "ionisation_energy_hse06_eV": 5.97, "electron_affinity_hse06_eV": 4.21, "gap_at_face_eV": 0.11, "filled_surface_states_above_valence_top_eV": 0.14, "tensile_surface_stress_averaged_over_directions_N_per_m": 0.0, "outer_atoms_move_out_from_slab_middle_A": {"O": {"least": -0.14, "greatest": -0.03}}, "moment_within_spheres_of_topmost_atoms_μB": {"Ru": 0.4}, "their_moment_within_spheres_in_the_crystal_μB": {"Ru": 1.13}}, "ground_state": {"method": "r²SCAN", "program": "dft", "energy_above_hull_meV_per_atom": 69, "magnetic_order": "antiferromagnetic"}, "notes_on_the_results": {"notes": ["HSE06 changes the step in potential across the face by 0.4 eV, far more than usual, so its band edges are less sure.", "The surface stress isn't converged with thickness: a thinner slab gives -0.3 N/m.", "The values leave out spin–orbit coupling, which takes the crystal's gap from 0.25 to 0.14 eV, and can move both band edges. If it inverts the bands, the real face may have states that cross the gap.", "The remaining notes are on the crystal's structure and ground state.", "Without a U, the gap in r²SCAN of a compound with moments on an open d shell can be several times too narrow."]}, "run_times": {"this_property": ["The learned potential PET-OMat, first guess at the structure, which DFT may not use (18 atoms): 9 s on 4 vCPUs (Intel Xeon).", "The learned potential PET-OMat, screening and relaxations of candidate slabs, 4 runs: from 88 s (at most 96 atoms, 1 face) to 6.6 min (at most 96 atoms, 12 faces) on 16 vCPUs, summing to 12 min.", "r²SCAN relaxation in a fixed cell, 9 runs (spin-polarised, cell with vacuum): from 2.1 min (54 atoms, 15 k-points, 9 steps) to 17 min (108 atoms, 10 k-points, 8 steps) on 16 vCPUs, summing to 75 min.", "r²SCAN single point, 15 runs (spin-polarised): from 26 s (54 atoms, 8 k-points, cell with vacuum) to 16 min (90 atoms, 66 k-points, cell with vacuum) on 16 vCPUs, summing to 58 min.", "r²SCAN single point (18 atoms, 144 k-points, spin-polarised): 2.2 min on 4 vCPUs (Intel Xeon).", "r²SCAN single point with band energies, 4 runs (bands at 22 k-points, spin-polarised, cell with vacuum): from 6.2 min (90 atoms, 18 k-points) to 30 min (90 atoms, 66 k-points) on 16 vCPUs, summing to 64 min.", "r²SCAN single point with band energies, 2 runs (18 atoms, bands at 1 k-point, spin-polarised): 29 s (48 k-points) and 36 s (75 k-points) on 4 vCPUs (Intel Xeon).", "HSE06 single point with band energies, 2 runs (18 atoms, 48 k-points, spin-polarised): 44 s (bands at 1 k-point) and 1.8 min (bands at 3 k-points) on 16 vCPUs.", "HSE06 single point, 4 runs (spin-polarised, cell with vacuum): from 5.7 min (54 atoms, 8 k-points) to 21 min (54 atoms, 12 k-points) on 16 vCPUs, summing to 51 min.", "Together these used 70 vCPU-hours.", "These runs were for 4 cuts of its faces together."]}}